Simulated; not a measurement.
{"subject": "Segregation of Pt to the coincidence interface of Ru(0001) with O-terminated α-quartz SiO2(0001)", "series": ["Guests at the coincidence interface of Ru(0001) with O-terminated α-quartz SiO2(0001), in which the guest changes", "Pt at the interfaces of Ru (hcp), in which the other material or the faces that meet changes"], "method": "Plane-wave PAW r²SCAN, at a cutoff of 570 eV, with no spin–orbit coupling, zero-point energy or entropy. The periodic cell has 159 sites and one guest for every 0.82 nm² of the interface, 9.8 Å from its images. Its size is fixed, and its second interface, whose atoms are held, is 14.3 Å away across the Ru. The learned potential PET-MAD proposed forms at the interface from 41 starts. r²SCAN relaxed 7 of those forms, mostly the likeliest to be lowest. The perfect crystal, in a cell of 96 sites, was searched likewise. The starts had the guest both on sites and in holes, and an atom that it replaces goes to the perfect crystal. A guest beside a vacancy wasn't tried, and a large one may lie lower there. Nor was it tried on the sites of the SiO2 or inside that, where it may lie lower. Relaxations ran to 0.015 eV/Å, looser than the program's default, on 6 k-points with a Gaussian smearing of 0.25 eV. Each energy is a single point on 31 k-points, at a smearing of 0.15 eV, with a search for lower electronic states, extrapolated to no smearing. In those the program solves a few k-points and interpolates to the rest, which isn't its default, and the search's trials take a coarser mesh. The other cells' meshes are about as dense. The other methods are such single points on r²SCAN's lowest structures, scaled to their own volume of Ru: PBEsol (510 eV, lengths × 0.9954) and RPBE (510 eV, lengths × 1.0116). Neighbours are an element's atoms up to 1.25 times as far as its nearest. A segregation energy is a form's energy less that of the guest's lowest form in the perfect crystal, so a negative one means that the interface binds it. Whether the guest would dissolve or precipitate isn't tested.", "known_errors": "In our tests on 6 cases at interfaces, twice the area moved the lowest segregation energy by 0.04 eV on average (8% of the mean size, and at most 0.11 eV), and the change in the work of separation by 0.07 eV on average (8% of the mean size, and at most 0.18 eV). Harder searches on other potentials found a form over 0.05 eV lower, in the bulk or at the interface, in none of 20 random cases, and on the faces in 4 of 20. None of those tests had a compound wire or SiO2. ", "lab_check": "Too few measurements could be compared to pass or fail our segregation energies at interfaces. Against the only one, a loosely measured enthalpy at Al's interface with Al₂O₃, r²SCAN bound the guest too weakly, by 57% of the measured size.", "clean_interface": {"method": "r²SCAN", "surface_cells_of_wire_and_partner": [13, 4], "angle_between_their_shortest_lattice_vectors_deg": 13.9, "wire_strain_percent": 0, "partner_principal_strains_percent": [-0.9, -0.9], "wire_thickness_A": 14.3, "partner_thickness_A": 11.2, "wire_atoms_in_a_full_layer": 13, "wire_atoms_added_at_the_interface": 0, "wires_outer_layers": [{"atoms": 13, "spacing_from_the_partners_first_layer_A": 1.63}], "pairs_across_the_interface": {"Ru-O": {"shortest_A": 1.97, "within_2.54_A": {"pairs_per_nm2": 19.4, "mean_A": 2.16}}, "Ru-Si": {"shortest_A": 2.73, "within_3.08_A": {"pairs_per_nm2": 4.9, "mean_A": 2.97}}}, "work_of_parting_one_layer_within_the_wire_J_m2": 5.56, "found_by": "learned potentials' searches over translations and the number of the wire's atoms, with the lowest forms relaxed in r²SCAN. The orientation and termination were chosen, and the interface was kept sharp."}, "in_the_perfect_crystal": [{"form": "in place of Ru", "r²SCAN": {"site_without_the_guest": {"neighbours": "12 Ru at a mean 2.67 Å", "Voronoi_volume_A3": 13.5}, "guest_to_neighbours_A": {"Ru": [2.67, 2.67, 2.67, 2.67, 2.67, 2.67, 2.72, 2.72, 2.72, 2.72, 2.72, 2.72]}, "guest_Voronoi_volume_A3": 13.9, "largest_move_of_the_host_A": 0.03, "guest_Bader_charge_e": -0.56}}], "at_the_interface": [{"form": "in place of Ru, 0.9 Å from the plane (the roomiest site)", "such_places_per_nm2": 1.21, "r²SCAN": {"site_without_the_guest": {"neighbours": "9 Ru at a mean 2.65 Å and 3 O at a mean 2.99 Å", "Voronoi_volume_A3": 15.0}, "guest_to_neighbours_A": {"Ru": [2.6, 2.65, 2.66, 2.7, 2.71, 2.71, 2.72, 2.73, 2.76], "O": [2.85, 3.07, 3.23, 3.34, 3.42]}, "guest_Voronoi_volume_A3": 15.7, "largest_move_of_the_host_A": 0.12, "guest_Bader_charge_e": -0.36, "segregation_energy_eV": -0.26}}, {"form": "in place of Ru, 0.8 Å from the plane", "such_places_per_nm2": 1.21, "r²SCAN": {"site_without_the_guest": {"neighbours": "1 O at a mean 2.35 Å and 9 Ru at a mean 2.66 Å", "Voronoi_volume_A3": 14.6}, "guest_to_neighbours_A": {"Ru": [2.61, 2.65, 2.69, 2.69, 2.7, 2.73, 2.74, 2.74, 2.75], "O": [2.73, 3.08, 3.32, 3.34, 3.35], "Si": [3.57, 3.76]}, "guest_Voronoi_volume_A3": 15.6, "largest_move_of_the_host_A": 0.37, "guest_Bader_charge_e": -0.33, "segregation_energy_eV": -0.22}}, {"form": "in place of Ru, 2.8 Å from the plane", "such_places_per_nm2": 1.21, "r²SCAN": {"site_without_the_guest": {"neighbours": "12 Ru at a mean 2.68 Å and 1 O at a mean 3.48 Å", "Voronoi_volume_A3": 13.7}, "guest_to_neighbours_A": {"Ru": [2.66, 2.67, 2.69, 2.69, 2.7, 2.71, 2.71, 2.72, 2.73, 2.73, 2.74, 2.74], "O": [3.48]}, "guest_Voronoi_volume_A3": 14.0, "largest_move_of_the_host_A": 0.08, "guest_Bader_charge_e": -0.62, "segregation_energy_eV": -0.13}}, {"form": "in place of Ru, 0.8 Å from the plane", "such_places_per_nm2": 1.21, "r²SCAN": {"site_without_the_guest": {"neighbours": "1 O at a mean 2.11 Å and 9 Ru at a mean 2.65 Å", "Voronoi_volume_A3": 14.0}, "guest_to_neighbours_A": {"O": [2.22], "Ru": [2.61, 2.64, 2.67, 2.68, 2.69, 2.71, 2.75, 2.77, 2.8], "Si": [3.05]}, "guest_Voronoi_volume_A3": 15.0, "largest_move_of_the_host_A": 0.16, "guest_Bader_charge_e": -0.27, "segregation_energy_eV": -0.11}}, {"form": "in place of Ru, 0.8 Å from the plane", "such_places_per_nm2": 1.21, "r²SCAN": {"site_without_the_guest": {"neighbours": "2 O at a mean 2.10 Å, 9 Ru at a mean 2.71 Å and 1 Si at a mean 2.73 Å", "Voronoi_volume_A3": 12.5}, "guest_to_neighbours_A": {"O": [2.13], "Ru": [2.57, 2.64, 2.68, 2.69, 2.69, 2.72, 2.78, 2.8, 2.84], "Si": [2.88]}, "guest_Voronoi_volume_A3": 14.2, "largest_move_of_the_host_A": 1.01, "guest_Bader_charge_e": -0.26, "segregation_energy_eV": -0.07}}, {"form": "in place of Ru, 0.8 Å from the plane (the tightest site)", "such_places_per_nm2": 1.21, "r²SCAN": {"site_without_the_guest": {"neighbours": "1 O at a mean 1.97 Å and 9 Ru at a mean 2.64 Å", "Voronoi_volume_A3": 12.4}, "guest_to_neighbours_A": {"O": [2.03], "Ru": [2.65, 2.66, 2.67, 2.68, 2.68, 2.69, 2.71, 2.73, 2.74]}, "guest_Voronoi_volume_A3": 13.2, "largest_move_of_the_host_A": 0.17, "guest_Bader_charge_e": -0.14, "segregation_energy_eV": 0.07}}], "lowest_form": {"segregation_energy_eV": {"r²SCAN": -0.26, "PBEsol": -0.24, "RPBE": -0.22}, "agreement": "The methods agree on the sign. In r²SCAN, PBEsol and RPBE the interface binds the guest. They span 0.04 eV, or 15% of the largest."}, "structure": {"about": "The lowest form at the interface, relaxed in r²SCAN, in Å, from the guest outwards. The interface is normal to z.", "cell": [[9.465, 2.342, 0.0], [-6.761, 7.026, 0.0], [0.334, -0.033, 25.426]], "atoms": "Pt 0.00 0.00 0.00; Ru 0.06 -1.53 -2.11; Ru -1.36 0.83 -2.13; Ru 1.39 0.86 -2.10; Ru -2.70 0.06 -0.05; Ru 1.29 2.38 0.10; Ru -1.37 -2.34 -0.12; Ru -1.32 2.37 -0.10; Ru 2.73 0.18 0.00; Ru 1.32 -2.42 0.12; O -0.19 2.30 1.67; O 2.23 1.07 1.82; O -2.59 0.05 1.92; O -0.54 -1.03 3.13; O 2.79 -1.35 1.46; Si -2.08 -1.27 2.68; Ru 2.71 -1.51 -2.03; Ru -2.69 -1.50 -2.11; Ru 0.03 3.17 -2.09; O -2.33 -2.51 1.65; Si 2.75 -0.18 2.69; O 0.45 -3.60 1.78; Ru 0.01 0.06 -4.23; O 1.87 -0.72 3.93; Si -0.71 3.47 2.69; Ru 1.37 -3.83 -2.08; Si 0.36 -0.96 4.46; Ru -1.34 -3.87 -2.12; Ru 4.07 0.82 -2.05; Ru 2.70 3.16 -2.06; Ru -4.05 0.83 -2.11; Ru -4.05 2.32 -0.07; Ru -2.70 3.21 -2.07; Ru 4.17 -2.33 0.09; O -1.76 2.80 3.71; Ru -1.33 -2.28 -4.23; Ru 1.38 -2.28 -4.22; Ru 2.72 0.06 -4.21; Ru -2.70 0.06 -4.23; Ru 1.37 2.41 -4.21; Ru -1.35 2.40 -4.23; O -4.78 1.33 1.63; O -2.83 -1.68 4.06; O 4.22 0.19 3.22; Ru -5.36 0.11 -0.03; O 0.49 4.11 3.54; O -0.07 0.24 5.46; Ru 5.52 0.08 -0.04; O 0.25 -2.34 5.30; O 1.51 2.26 5.13; Ru 5.40 -1.51 -2.08; Si 1.71 3.74 4.54; Si -3.13 2.68 4.55; O -3.30 1.19 5.11; O 5.46 -2.38 1.73; Ru 4.06 -2.28 -4.21; Ru -4.03 2.40 -4.22; O -4.35 3.09 3.56; Si 0.63 1.47 6.24; Ru 0.02 -1.50 -6.35; Si -5.48 2.35 2.69; Ru -1.34 0.84 -6.35; Ru 1.37 0.85 -6.36; Ru -5.40 0.05 -4.21; Si 5.16 0.25 4.53; Ru 5.42 0.06 -4.22; Ru -2.69 -1.50 -6.35; Ru 2.72 -1.50 -6.35; Ru 0.01 3.18 -6.35; Ru 6.74 -2.26 -0.09; Ru -6.76 2.44 -0.07; Si -0.45 -3.24 6.44; O -0.50 2.41 6.92; O 5.10 -1.20 5.21; O -4.76 -0.97 5.61; Si -3.98 0.29 6.28; O -0.96 -4.60 5.77; O -6.40 1.47 3.69; Ru -1.34 -3.85 -6.34; Ru 1.36 -3.84 -6.36; Ru 4.06 0.84 -6.34; Ru -4.05 0.84 -6.36; Ru -2.69 3.19 -6.36; Ru 2.72 3.19 -6.36; O 3.65 -3.32 5.80; O 1.57 0.97 7.44; O 3.09 -1.08 6.96; O -1.76 -2.56 7.08; O -2.86 -0.20 7.33; Si 4.30 -1.97 6.38; Ru 6.77 -2.28 -4.22; Ru -6.74 2.39 -4.22; O 0.68 -3.52 7.58; Ru 5.42 -1.50 -6.36; Ru 0.02 0.06 -8.49; Si 2.56 -0.10 8.12; Si -2.16 -1.41 8.15; O -5.10 1.15 7.04; Si -0.59 3.50 8.12; Ru -1.34 -2.27 -8.50; O -0.78 -0.95 8.82; Ru -2.69 0.06 -8.49; Ru 1.37 -2.28 -8.50; Ru 2.71 0.06 -8.50; Ru 1.37 2.41 -8.49; Ru -1.33 2.41 -8.51; O 1.80 -0.96 9.24; O 0.88 3.87 8.65; O 5.36 -2.26 7.56; O 3.79 0.71 8.78; Ru 4.07 -2.27 -8.49; Ru -4.06 2.41 -8.51; O -1.38 2.99 9.43; O -3.86 2.60 8.83; O -3.16 -1.92 9.31; Si 0.35 -1.01 9.97; Si -5.31 2.24 8.22; Ru 5.43 0.07 -8.48; Ru -5.41 0.07 -8.50; Ru -1.34 0.84 -10.61; Ru 0.02 -1.50 -10.64; Ru 1.38 0.84 -10.63; Si 1.82 3.70 9.96; Si -2.83 2.74 10.06; O 0.07 0.27 10.90; Ru -2.68 -1.50 -10.63; Ru 2.72 -1.50 -10.65; Ru 6.77 -2.29 -8.50; Ru 0.01 3.18 -10.65; Ru -6.75 2.40 -8.50; Si 4.85 0.72 9.98; O 1.71 2.30 10.75; O 0.31 -2.31 10.96; Ru -1.36 -3.83 -10.62; O -6.15 1.64 9.44; Ru 4.07 0.87 -10.61; Ru -4.06 0.84 -10.63; Ru 1.36 -3.82 -10.67; Ru -2.70 3.20 -10.64; O -2.55 1.52 11.13; O -4.65 -0.23 10.80; O 4.51 -0.44 11.10; O 3.36 -3.13 11.08; Ru 5.42 -1.50 -10.60; O -1.22 -4.50 11.06; Ru 0.00 0.11 -12.63; Ru -6.74 0.85 -10.65; Ru -2.70 0.10 -12.64; Ru -1.38 2.38 -12.65; Ru -1.29 -2.26 -12.68; Ru 1.62 -2.30 12.66; Ru 2.78 0.07 -12.67; Ru 1.39 2.38 -12.70; Ru -4.02 2.38 -12.68; Ru 4.09 -2.27 -12.71; Ru 5.38 0.02 -12.62; Ru -5.35 0.04 -12.70; Ru 6.79 -2.28 -12.68; Ru -6.84 2.42 -12.68"}, "run_times": ["relaxations with the learned potential PET-MAD, which propose the guest's sites, 2 runs (96 to 159 atoms): 154 to 500 s each on 16 vCPUs (AMD EPYC).", "r²SCAN relaxation, 4 runs (96 to 97 atoms): 98 to 695 s each on 8 vCPUs (AMD EPYC).", "r²SCAN single point, with a search for lower electronic states, in the DFT code (96 atoms): 32 s on one H200.", "r²SCAN single point, with a search for lower electronic states, in the DFT code, 2 runs (96 to 159 atoms): 1,720 to 1,749 s each on 16 vCPUs (AMD EPYC 9755, Intel Xeon).", "PBEsol stresses of the perfect crystal, for its lattice, in the DFT code (2 atoms): 13 s on 16 vCPUs (AMD EPYC).", "PBEsol single point, with a search for lower electronic states, in the DFT code, 2 runs (96 atoms): 457 to 677 s each on 8 vCPUs (AMD EPYC).", "RPBE stresses of the perfect crystal, for its lattice, in the DFT code (2 atoms): 13 s on 16 vCPUs (AMD EPYC).", "RPBE single point, with a search for lower electronic states, in the DFT code, 2 runs (96 atoms): 484 to 587 s each on 8 vCPUs (AMD EPYC).", "r²SCAN relaxation, 10 runs (159 atoms): 360 to 776 s each on 16 vCPUs (AMD EPYC, Intel Xeon, Intel Xeon Platinum 8488C).", "r²SCAN relaxation (159 atoms): 28 s on one H100.", "r²SCAN single point, with a search for lower electronic states, in the DFT code, 6 runs (159 atoms): 56 to 106 s each on one H100.", "PBEsol single point, with a search for lower electronic states, in the DFT code (159 atoms): 26 s on one H100.", "PBEsol single point, with a search for lower electronic states, in the DFT code (159 atoms): 695 s on 16 vCPUs (Intel Xeon).", "RPBE single point, with a search for lower electronic states, in the DFT code (159 atoms): 29 s on one H100.", "RPBE single point, with a search for lower electronic states, in the DFT code (159 atoms): 520 s on 16 vCPUs (AMD EPYC)."]}